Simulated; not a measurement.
{"series": "A free film of a compound in the phase polar orthorhombic (Pca2₁) with (101) faces, 6 layers of cations thick, at its crystal's own lattice, with 1 × (F⁻ added on the polarisation's positive face and O replaced by F on its negative one) in the cell", "what_changes": "the compound", "about": "These values are gathered from the members' own records, and the series may have further members that aren't given here. A pair of members is compared in the methods that have both. The methods disagree on it if two put it in opposite orders, each by more than any stated margin, and it's otherwise too close to tell if one is within that margin. Signs are counted likewise. A percentage is null where the mean size is within the margin. Agreement between methods doesn't show that they're right.", "quantities": [{"quantity": "the mean surface energy of its two faces, against free HF and H2O at 0 K, in J/m²", "methods_and_checks": ["Single points, in VASP unless another code is named, on r²SCAN+rVV10 structures that the learned potential PET-MAD searched, at 0 K with static nuclei. One-shot HSE06 is HSE06's energy and levels on r²SCAN+rVV10's orbitals, without self-consistency. It hasn't been checked against measurements. A search with twice the effort, from another seed, found a lower form, by over 0.02 J/m², in 3 of 34 films with an ending or moved ions that keep their phase. The largest gain was 0.09 J/m², or 8% of their mean surface energy. The records give the forms so found, but a film with no such start may have missed as much."], "members": [{"member": "HfO2", "note": "The bare film that its change counts from is only metastable, 0.08 J/m² over one that has left the phase, in r²SCAN+rVV10.", "r²SCAN+rVV10": 1.372, "r²SCAN": 1.122, "PBEsol": 1.051, "LDA": 1.253, "one-shot HSE06": 0.998, "HSE06": 0.992}, {"member": "ZrO2", "note": "The bare film that its change counts from is only metastable, 0.08 J/m² over one that has left the phase, in r²SCAN+rVV10.", "r²SCAN+rVV10": 1.217, "r²SCAN": 0.994, "PBEsol": 0.955, "LDA": 1.157, "one-shot HSE06": 0.926, "HSE06": 0.924}, {"member": "Hf0.5Zr0.5O2", "note": "The bare film that its change counts from is only metastable, 0.07 J/m² over one that has left the phase, in r²SCAN+rVV10.", "r²SCAN+rVV10": 1.27, "r²SCAN": 1.031, "PBEsol": 0.974, "LDA": 1.176, "one-shot HSE06": 0.931, "HSE06": 0.928}], "agreement": {"margin": 0.02, "all methods": {"on_each_member's_sign": {"agree": 3, "disagree": 0}, "on_each_pair's_order": {"agree": 2, "disagree": 0, "too_close_to_tell": 1}}, "r²SCAN against r²SCAN+rVV10": {"on_each_member's_sign": {"agree": 3, "disagree": 0}, "on_each_pair's_order": {"agree": 3, "disagree": 0}, "mean_difference": -0.237, "mean_absolute_difference_as_percent_of_the_mean_size": 18.5, "mean_absolute_difference_in_changes_between_members_as_percent_of_their_mean_size": 17.4}, "PBEsol against r²SCAN+rVV10": {"on_each_member's_sign": {"agree": 3, "disagree": 0}, "on_each_pair's_order": {"agree": 2, "disagree": 0, "too_close_to_tell": 1}, "mean_difference": -0.293, "mean_absolute_difference_as_percent_of_the_mean_size": 22.8, "mean_absolute_difference_in_changes_between_members_as_percent_of_their_mean_size": 38.1}, "LDA against r²SCAN+rVV10": {"on_each_member's_sign": {"agree": 3, "disagree": 0}, "on_each_pair's_order": {"agree": 2, "disagree": 0, "too_close_to_tell": 1}, "mean_difference": -0.091, "mean_absolute_difference_as_percent_of_the_mean_size": 7.1, "mean_absolute_difference_in_changes_between_members_as_percent_of_their_mean_size": 38.1}, "one-shot HSE06 against r²SCAN+rVV10": {"on_each_member's_sign": {"agree": 3, "disagree": 0}, "on_each_pair's_order": {"agree": 2, "disagree": 0, "too_close_to_tell": 1}, "mean_difference": -0.335, "mean_absolute_difference_as_percent_of_the_mean_size": 26.0, "mean_absolute_difference_in_changes_between_members_as_percent_of_their_mean_size": 53.5}, "HSE06 against r²SCAN+rVV10": {"on_each_member's_sign": {"agree": 3, "disagree": 0}, "on_each_pair's_order": {"agree": 2, "disagree": 0, "too_close_to_tell": 1}, "mean_difference": -0.338, "mean_absolute_difference_as_percent_of_the_mean_size": 26.3, "mean_absolute_difference_in_changes_between_members_as_percent_of_their_mean_size": 56.1}}}, {"quantity": "the film's energy over the compound's usual crystal, against free HF and H2O at 0 K, in meV per cation", "methods_and_checks": ["Single points, in VASP unless another code is named, on r²SCAN+rVV10 structures that the learned potential PET-MAD searched, at 0 K with static nuclei. One-shot HSE06 is HSE06's energy and levels on r²SCAN+rVV10's orbitals, without self-consistency. It hasn't been checked against measurements. A search with twice the effort, from another seed, found a lower form, by over 0.02 J/m², in 3 of 34 films with an ending or moved ions that keep their phase. The largest gain was 0.09 J/m², or 8% of their mean surface energy. The records give the forms so found, but a film with no such start may have missed as much."], "members": [{"member": "HfO2", "note": "The bare film that its change counts from is only metastable, 0.08 J/m² over one that has left the phase, in r²SCAN+rVV10.", "r²SCAN+rVV10": 564.2, "r²SCAN": 486.4, "PBEsol": 458.0, "LDA": 523.2, "one-shot HSE06": 449.6, "HSE06": 447.9}, {"member": "ZrO2", "note": "The bare film that its change counts from is only metastable, 0.08 J/m² over one that has left the phase, in r²SCAN+rVV10.", "r²SCAN+rVV10": 504.3, "r²SCAN": 433.4, "PBEsol": 420.8, "LDA": 486.5, "one-shot HSE06": 419.7, "HSE06": 419.1}, {"member": "Hf0.5Zr0.5O2", "note": "The bare film that its change counts from is only metastable, 0.07 J/m² over one that has left the phase, in r²SCAN+rVV10.", "r²SCAN+rVV10": 524.8, "r²SCAN": 449.4, "PBEsol": 428.1, "LDA": 493.4, "one-shot HSE06": 422.5, "HSE06": 421.6}], "agreement": {"margin": 3.0, "all methods": {"on_each_member's_sign": {"agree": 3, "disagree": 0}, "on_each_pair's_order": {"agree": 2, "disagree": 0, "too_close_to_tell": 1}}, "r²SCAN against r²SCAN+rVV10": {"on_each_member's_sign": {"agree": 3, "disagree": 0}, "on_each_pair's_order": {"agree": 3, "disagree": 0}, "mean_difference": -74.7, "mean_absolute_difference_as_percent_of_the_mean_size": 14.1, "mean_absolute_difference_in_changes_between_members_as_percent_of_their_mean_size": 11.5}, "PBEsol against r²SCAN+rVV10": {"on_each_member's_sign": {"agree": 3, "disagree": 0}, "on_each_pair's_order": {"agree": 3, "disagree": 0}, "mean_difference": -95.5, "mean_absolute_difference_as_percent_of_the_mean_size": 18.0, "mean_absolute_difference_in_changes_between_members_as_percent_of_their_mean_size": 37.9}, "LDA against r²SCAN+rVV10": {"on_each_member's_sign": {"agree": 3, "disagree": 0}, "on_each_pair's_order": {"agree": 3, "disagree": 0}, "mean_difference": -30.1, "mean_absolute_difference_as_percent_of_the_mean_size": 5.7, "mean_absolute_difference_in_changes_between_members_as_percent_of_their_mean_size": 38.7}, "one-shot HSE06 against r²SCAN+rVV10": {"on_each_member's_sign": {"agree": 3, "disagree": 0}, "on_each_pair's_order": {"agree": 2, "disagree": 0, "too_close_to_tell": 1}, "mean_difference": -100.0, "mean_absolute_difference_as_percent_of_the_mean_size": 18.9, "mean_absolute_difference_in_changes_between_members_as_percent_of_their_mean_size": 50.1}, "HSE06 against r²SCAN+rVV10": {"on_each_member's_sign": {"agree": 3, "disagree": 0}, "on_each_pair's_order": {"agree": 2, "disagree": 0, "too_close_to_tell": 1}, "mean_difference": -102.0, "mean_absolute_difference_as_percent_of_the_mean_size": 19.1, "mean_absolute_difference_in_changes_between_members_as_percent_of_their_mean_size": 51.9}}}, {"quantity": "the film's gap, in eV", "methods_and_checks": ["Single points, in VASP unless another code is named, on r²SCAN+rVV10 structures that the learned potential PET-MAD searched, at 0 K with static nuclei. One-shot HSE06 is HSE06's energy and levels on r²SCAN+rVV10's orbitals, without self-consistency. The crystals' ionisation energies in HSE06, one-shot or self-consistent, against 9 from photoemission on oxides and GaN: 7% off on average (our mark is 10%), and 3 are too large in size; the changes between them are 71% off (mark 50%), and 24 of 27 go the right way. This missed our marks. A search with twice the effort, from another seed, found a lower form, by over 0.02 J/m², in 3 of 34 films with an ending or moved ions that keep their phase. The largest gain was 0.09 J/m², or 8% of their mean surface energy. The records give the forms so found, but a film with no such start may have missed as much. One-shot gaps are wider than self-consistent ones by 10% in TiO2, 32% in CeO2, and within 5% of them in our other compounds that had both."], "members": [{"member": "HfO2", "note": "The bare film that its change counts from is only metastable, 0.08 J/m² over one that has left the phase, in r²SCAN+rVV10.", "r²SCAN+rVV10": 4.39, "one-shot HSE06": 5.47, "HSE06": 5.37}, {"member": "ZrO2", "note": "The bare film that its change counts from is only metastable, 0.08 J/m² over one that has left the phase, in r²SCAN+rVV10.", "r²SCAN+rVV10": 4.06, "one-shot HSE06": 5.26, "HSE06": 5.19}, {"member": "Hf0.5Zr0.5O2", "note": "The bare film that its change counts from is only metastable, 0.07 J/m² over one that has left the phase, in r²SCAN+rVV10.", "r²SCAN+rVV10": 4.12, "one-shot HSE06": 5.3, "HSE06": 5.16}], "agreement": {"margin": 0.05, "all methods": {"on_each_member's_sign": {"agree": 3, "disagree": 0}, "on_each_pair's_order": {"agree": 2, "disagree": 0, "too_close_to_tell": 1}}, "one-shot HSE06 against r²SCAN+rVV10": {"on_each_member's_sign": {"agree": 3, "disagree": 0}, "on_each_pair's_order": {"agree": 2, "disagree": 0, "too_close_to_tell": 1}, "mean_difference": 1.15, "mean_absolute_difference_as_percent_of_the_mean_size": 27.5, "mean_absolute_difference_in_changes_between_members_as_percent_of_their_mean_size": 36.4}, "HSE06 against r²SCAN+rVV10": {"on_each_member's_sign": {"agree": 3, "disagree": 0}, "on_each_pair's_order": {"agree": 2, "disagree": 0, "too_close_to_tell": 1}, "mean_difference": 1.05, "mean_absolute_difference_as_percent_of_the_mean_size": 25.1, "mean_absolute_difference_in_changes_between_members_as_percent_of_their_mean_size": 45.5}}}, {"quantity": "the crystal's ionisation energy through the film's faces, as their mean, in eV", "methods_and_checks": ["Single points, in VASP unless another code is named, on r²SCAN+rVV10 structures that the learned potential PET-MAD searched, at 0 K with static nuclei. One-shot HSE06 is HSE06's energy and levels on r²SCAN+rVV10's orbitals, without self-consistency. The crystals' ionisation energies in HSE06, one-shot or self-consistent, against 9 from photoemission on oxides and GaN: 7% off on average (our mark is 10%), and 3 are too large in size; the changes between them are 71% off (mark 50%), and 24 of 27 go the right way. This missed our marks. A search with twice the effort, from another seed, found a lower form, by over 0.02 J/m², in 3 of 34 films with an ending or moved ions that keep their phase. The largest gain was 0.09 J/m², or 8% of their mean surface energy. The records give the forms so found, but a film with no such start may have missed as much. One-shot gaps are wider than self-consistent ones by 10% in TiO2, 32% in CeO2, and within 5% of them in our other compounds that had both."], "members": [{"member": "HfO2", "note": "The bare film that its change counts from is only metastable, 0.08 J/m² over one that has left the phase, in r²SCAN+rVV10.", "r²SCAN+rVV10": 7.54, "one-shot HSE06": 8.29, "HSE06": 8.28}, {"member": "ZrO2", "note": "The bare film that its change counts from is only metastable, 0.08 J/m² over one that has left the phase, in r²SCAN+rVV10.", "r²SCAN+rVV10": 7.33, "one-shot HSE06": 8.07, "HSE06": 8.05}, {"member": "Hf0.5Zr0.5O2", "note": "The bare film that its change counts from is only metastable, 0.07 J/m² over one that has left the phase, in r²SCAN+rVV10.", "r²SCAN+rVV10": 7.44, "one-shot HSE06": 8.19, "HSE06": 8.17}], "agreement": {"margin": 0.05, "all methods": {"on_each_member's_sign": {"agree": 3, "disagree": 0}, "on_each_pair's_order": {"agree": 3, "disagree": 0}}, "one-shot HSE06 against r²SCAN+rVV10": {"on_each_member's_sign": {"agree": 3, "disagree": 0}, "on_each_pair's_order": {"agree": 3, "disagree": 0}, "mean_difference": 0.747, "mean_absolute_difference_as_percent_of_the_mean_size": 10.0, "mean_absolute_difference_in_changes_between_members_as_percent_of_their_mean_size": 4.8}, "HSE06 against r²SCAN+rVV10": {"on_each_member's_sign": {"agree": 3, "disagree": 0}, "on_each_pair's_order": {"agree": 3, "disagree": 0}, "mean_difference": 0.73, "mean_absolute_difference_as_percent_of_the_mean_size": 9.8, "mean_absolute_difference_in_changes_between_members_as_percent_of_their_mean_size": 9.5}}}, {"quantity": "the energy of the change from the bare film, against free HF and H2O at 0 K, in eV for each pair of charges", "methods_and_checks": ["Single points, in VASP unless another code is named, on r²SCAN+rVV10 structures that the learned potential PET-MAD searched, at 0 K with static nuclei. One-shot HSE06 is HSE06's energy and levels on r²SCAN+rVV10's orbitals, without self-consistency. It hasn't been checked against measurements. A search with twice the effort, from another seed, found a lower form, by over 0.02 J/m², in 3 of 34 films with an ending or moved ions that keep their phase. The largest gain was 0.09 J/m², or 8% of their mean surface energy. The records give the forms so found, but a film with no such start may have missed as much."], "members": [{"member": "HfO2", "note": "The bare film that its change counts from is only metastable, 0.08 J/m² over one that has left the phase, in r²SCAN+rVV10.", "r²SCAN+rVV10": -4.414, "r²SCAN": -4.369, "PBEsol": -4.085, "LDA": -4.272, "one-shot HSE06": -4.249, "HSE06": -4.243}, {"member": "ZrO2", "note": "The bare film that its change counts from is only metastable, 0.08 J/m² over one that has left the phase, in r²SCAN+rVV10.", "r²SCAN+rVV10": -3.872, "r²SCAN": -3.804, "PBEsol": -3.448, "LDA": -3.534, "one-shot HSE06": -3.541, "HSE06": -3.537}, {"member": "Hf0.5Zr0.5O2", "note": "The bare film that its change counts from is only metastable, 0.07 J/m² over one that has left the phase, in r²SCAN+rVV10.", "r²SCAN+rVV10": -4.019, "r²SCAN": -3.826, "PBEsol": -3.78, "LDA": -4.243, "one-shot HSE06": -3.563, "HSE06": -3.559}], "agreement": {"margin": 0.03, "all methods": {"on_each_member's_sign": {"agree": 3, "disagree": 0}, "on_each_pair's_order": {"agree": 1, "disagree": 0, "too_close_to_tell": 2}}, "r²SCAN against r²SCAN+rVV10": {"on_each_member's_sign": {"agree": 3, "disagree": 0}, "on_each_pair's_order": {"agree": 2, "disagree": 0, "too_close_to_tell": 1}, "mean_difference": 0.102, "mean_absolute_difference_as_percent_of_the_mean_size": 2.5, "mean_absolute_difference_in_changes_between_members_as_percent_of_their_mean_size": 27.3}, "PBEsol against r²SCAN+rVV10": {"on_each_member's_sign": {"agree": 3, "disagree": 0}, "on_each_pair's_order": {"agree": 3, "disagree": 0}, "mean_difference": 0.331, "mean_absolute_difference_as_percent_of_the_mean_size": 8.1, "mean_absolute_difference_in_changes_between_members_as_percent_of_their_mean_size": 34.1}, "LDA against r²SCAN+rVV10": {"on_each_member's_sign": {"agree": 3, "disagree": 0}, "on_each_pair's_order": {"agree": 2, "disagree": 0, "too_close_to_tell": 1}, "mean_difference": 0.0853, "mean_absolute_difference_as_percent_of_the_mean_size": 5.7, "mean_absolute_difference_in_changes_between_members_as_percent_of_their_mean_size": 103.7}, "one-shot HSE06 against r²SCAN+rVV10": {"on_each_member's_sign": {"agree": 3, "disagree": 0}, "on_each_pair's_order": {"agree": 2, "disagree": 0, "too_close_to_tell": 1}, "mean_difference": 0.317, "mean_absolute_difference_as_percent_of_the_mean_size": 7.7, "mean_absolute_difference_in_changes_between_members_as_percent_of_their_mean_size": 53.7}, "HSE06 against r²SCAN+rVV10": {"on_each_member's_sign": {"agree": 3, "disagree": 0}, "on_each_pair's_order": {"agree": 2, "disagree": 0, "too_close_to_tell": 1}, "mean_difference": 0.322, "mean_absolute_difference_as_percent_of_the_mean_size": 7.9, "mean_absolute_difference_in_changes_between_members_as_percent_of_their_mean_size": 53.3}}}, {"quantity": "the mean surface stress, in N/m", "methods_and_checks": ["Single points, in VASP unless another code is named, on r²SCAN+rVV10 structures that the learned potential PET-MAD searched, at 0 K with static nuclei. One-shot HSE06 is HSE06's energy and levels on r²SCAN+rVV10's orbitals, without self-consistency. It hasn't been checked against measurements. A search with twice the effort, from another seed, found a lower form, by over 0.02 J/m², in 3 of 34 films with an ending or moved ions that keep their phase. The largest gain was 0.09 J/m², or 8% of their mean surface energy. The records give the forms so found, but a film with no such start may have missed as much."], "members": [{"member": "HfO2", "note": "The bare film that its change counts from is only metastable, 0.08 J/m² over one that has left the phase, in r²SCAN+rVV10.", "r²SCAN+rVV10": 1.29}, {"member": "ZrO2", "note": "The bare film that its change counts from is only metastable, 0.08 J/m² over one that has left the phase, in r²SCAN+rVV10.", "r²SCAN+rVV10": 2.51}, {"member": "Hf0.5Zr0.5O2", "note": "The bare film that its change counts from is only metastable, 0.07 J/m² over one that has left the phase, in r²SCAN+rVV10.", "r²SCAN+rVV10": 1.3}]}, {"quantity": "the vacuum's level beside the polarisation's negative face, over that beside its positive one, in eV", "methods_and_checks": ["Single points, in VASP unless another code is named, on r²SCAN+rVV10 structures that the learned potential PET-MAD searched, at 0 K with static nuclei. One-shot HSE06 is HSE06's energy and levels on r²SCAN+rVV10's orbitals, without self-consistency. It hasn't been checked against measurements. A search with twice the effort, from another seed, found a lower form, by over 0.02 J/m², in 3 of 34 films with an ending or moved ions that keep their phase. The largest gain was 0.09 J/m², or 8% of their mean surface energy. The records give the forms so found, but a film with no such start may have missed as much."], "members": [{"member": "HfO2", "note": "The bare film that its change counts from is only metastable, 0.08 J/m² over one that has left the phase, in r²SCAN+rVV10.", "r²SCAN+rVV10": 0.41, "r²SCAN": 0.41, "PBEsol": 0.4, "LDA": 0.4}, {"member": "ZrO2", "note": "The bare film that its change counts from is only metastable, 0.08 J/m² over one that has left the phase, in r²SCAN+rVV10.", "r²SCAN+rVV10": 0.77, "r²SCAN": 0.77, "PBEsol": 0.73, "LDA": 0.73}, {"member": "Hf0.5Zr0.5O2", "note": "The bare film that its change counts from is only metastable, 0.07 J/m² over one that has left the phase, in r²SCAN+rVV10.", "r²SCAN+rVV10": 0.33, "r²SCAN": 0.33, "PBEsol": 0.32, "LDA": 0.32}], "agreement": {"margin": 0.05, "all methods": {"on_each_member's_sign": {"agree": 3, "disagree": 0}, "on_each_pair's_order": {"agree": 3, "disagree": 0}}, "r²SCAN against r²SCAN+rVV10": {"on_each_member's_sign": {"agree": 3, "disagree": 0}, "on_each_pair's_order": {"agree": 3, "disagree": 0}, "mean_difference": 0.0, "mean_absolute_difference_as_percent_of_the_mean_size": 0.0, "mean_absolute_difference_in_changes_between_members_as_percent_of_their_mean_size": 0.0}, "PBEsol against r²SCAN+rVV10": {"on_each_member's_sign": {"agree": 3, "disagree": 0}, "on_each_pair's_order": {"agree": 3, "disagree": 0}, "mean_difference": -0.02, "mean_absolute_difference_as_percent_of_the_mean_size": 4.0, "mean_absolute_difference_in_changes_between_members_as_percent_of_their_mean_size": 6.8}, "LDA against r²SCAN+rVV10": {"on_each_member's_sign": {"agree": 3, "disagree": 0}, "on_each_pair's_order": {"agree": 3, "disagree": 0}, "mean_difference": -0.02, "mean_absolute_difference_as_percent_of_the_mean_size": 4.0, "mean_absolute_difference_in_changes_between_members_as_percent_of_their_mean_size": 6.8}}}, {"quantity": "the polar shift in the film's middle, as a percentage of the crystal's", "methods_and_checks": ["Single points, in VASP unless another code is named, on r²SCAN+rVV10 structures that the learned potential PET-MAD searched, at 0 K with static nuclei. One-shot HSE06 is HSE06's energy and levels on r²SCAN+rVV10's orbitals, without self-consistency. It hasn't been checked against measurements. A search with twice the effort, from another seed, found a lower form, by over 0.02 J/m², in 3 of 34 films with an ending or moved ions that keep their phase. The largest gain was 0.09 J/m², or 8% of their mean surface energy. The records give the forms so found, but a film with no such start may have missed as much."], "members": [{"member": "HfO2", "note": "The bare film that its change counts from is only metastable, 0.08 J/m² over one that has left the phase, in r²SCAN+rVV10.", "r²SCAN+rVV10": 105.0}, {"member": "ZrO2", "note": "The bare film that its change counts from is only metastable, 0.08 J/m² over one that has left the phase, in r²SCAN+rVV10.", "r²SCAN+rVV10": 116.0}, {"member": "Hf0.5Zr0.5O2", "note": "The bare film that its change counts from is only metastable, 0.07 J/m² over one that has left the phase, in r²SCAN+rVV10.", "r²SCAN+rVV10": 106.0}]}]}